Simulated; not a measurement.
{"formula": "PrPtF7", "space_group": "P2_1/c", "property": "orbital make-up of the electronic states", "method": {"name": "r²SCAN, with Löwdin's projections of the states", "program": "our DFT code", "known_error": "In our tests on 61 crystals, our DFT code and VASP agreed within 0.05 eV on a centre and 1 point on a share nine times in ten, but another choice of orbitals often changes a share by 10 to 60% of itself, and typically moves a centre by 0.1 eV, or by 0.3 for an early metal's d and 0.7 for a metal's p."}, "notes": ["Our DFT code projects the states on free atoms' orbitals, made orthogonal by Löwdin's method, and our own script averages over energy, so counts and shares are approximate.", "A shell's centre is the mean energy of the middle 80% of its filled states, over all its element's atoms, and its marks are the means around their 10% and 90% points. Its count includes its share of the bonds, so a formally empty shell has one too.", "What a shell has below the lowest energy that is counted, as in the 2s bands of N, O and F, is left out, so its count can be short.", "Energies are from the valence-band top, and states are counted down to −12 eV. A shell may have gaps between its marks, so its centre is a mean and needn't be a level. Weight in a distant band can pull a mark far out, and the centre too.", "The shares of the highest filled and the lowest empty state are means over any states that are degenerate with them. Those within 0.3 eV can differ, since a flatter band nearby can outweigh that state.", "The rest of the states lies in shells that aren't named, such as most elements' outer s, or in no orbital, as between the atoms. Most metals' empty p shells aren't projected on, so their neighbours' counts and shares take in part of that weight.", "The d shell of Pr is wide enough to take in part of the neighbours' states, so its weight in the filled states can be too high.", "These states are calculated without spin–orbit coupling, which would split Pt 5d.", "The remaining notes are on the crystal's structure and ground state.", "Pr is calculated as trivalent, with its 4f electrons held in the core, so their moment and levels are left out. Its PAW file is pslibrary's, regenerated with an added f projector that was set by agreement with VASP.", "Pr's filled 4f level can really lie above the anions' bands, and narrow the gap greatly.", "The gap in r²SCAN is usually too narrow, unless a real 4f level lies inside it.", "With spin–orbit coupling a gap in r²SCAN is usually too narrow, so it needn't be nearer the real one than the gap without.", "The ground state's values with spin–orbit coupling are our DFT code's without it, plus the changes that VASP finds in r²SCAN, since our DFT code can't add it with our PAW files that hold 4f electrons in the core."], "caution": "The crystal's structure or ground state is in some doubt; see the notes after the results.", "structure": {"cell": {"a": 9.177, "b": 5.573, "c": 12.301, "beta": 118.47}, "sites": [["Pr", "4e", 0.1889, 0.2386, 0.2635], ["Pt", "4e", 0.2731, 0.7442, 0.0418], ["F", "4e", 0.033, 0.7422, 0.9511], ["F", "4e", 0.0383, 0.6097, 0.7294], ["F", "4e", 0.261, 0.5628, 0.1716], ["F", "4e", 0.2723, 0.036, 0.1271], ["F", "4e", 0.2801, 0.0523, 0.4616], ["F", "4e", 0.2898, 0.5704, 0.4148], ["F", "4e", 0.4871, 0.2358, 0.3638]], "relaxed_in": "r²SCAN", "starting_structure": "a calculated one from the Materials Project"}, "values": {"filled_shells": {"Pr 5d": {"electrons_per_atom": 0.9, "centre_eV": -3.74, "lower_mark_eV": -6.2, "upper_mark_eV": -1.8}, "Pt 5d": {"electrons_per_atom": 7.3, "centre_eV": -3.15, "lower_mark_eV": -6.5, "upper_mark_eV": -0.1}, "F 2p": {"electrons_per_atom": 5.5, "centre_eV": -3.23, "lower_mark_eV": -5.7, "upper_mark_eV": -1.5}}, "shares_within_0.3_eV_of_the_valence_band_top_percent": {"Pt 5d": 52, "F 2p": 46, "Pr 5d": 1, "the rest": 1}, "shares_within_0.3_eV_of_the_conduction_band_bottom_percent": {"Pt 5d": 55, "F 2p": 35, "Pr 5d": 3, "the rest": 7}, "shares_of_the_highest_filled_state_percent": {"Pt 5d": 50, "F 2p": 49, "the rest": 1}, "shares_of_the_lowest_empty_state_percent": {"Pt 5d": 56, "F 2p": 32, "Pr 5d": 4, "the rest": 8}}, "ground_state": {"method": "r²SCAN", "program": "our DFT code", "energy_above_hull_meV_per_atom": 0, "magnetic_order_without_4f_moments": "none"}, "notes_on_the_results": {"notes": ["The remaining notes are on the crystal's structure and ground state.", "The ground state's band edges weren't searched for again with spin–orbit coupling, so its gap with that may be too wide."]}, "run_times": {"this_property": ["Our DFT code, r²SCAN single point with density of states (36 atoms, 45 k-points, 350-point k-mesh for the density of states): 91 s on 16 vCPUs (AMD EPYC)."]}}